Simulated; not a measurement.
{"formula": "BaIr2P2", "space_group": "I4/mmm", "property": "phonon-limited electrical resistivity", "method": {"name": "Harmonic phonons and their coupling to the electrons by linear response in r²SCAN, without spin–orbit coupling, and then the Boltzmann equation, whose result our own script scales to the converged plasma energy", "program": "dft", "known_error": "In our tests it gave 0.35 to 1.6 times the measured resistivities of 37 compounds, and typically 0.85 times."}, "notes": ["The mesh of phonons stands for a supercell 11 Å wide. The electrons' smearing of 0.4 eV, with which the phonons were calculated, can hide a weak charge-density wave. For the sums over the Fermi surface, the phonons and their coupling were interpolated onto a much denser mesh.", "The resistivity that is given without an axis is the inverse of the conductivity's mean over directions, the mean free path is a mean too, and the plasma energy a root mean square.", "Spin–orbit coupling is left out, which may matter with Ir.", "In our tests on 20 superconductors, λ in r²SCAN was typically 1.5 times the value inferred from experiment.", "The remaining notes are on the crystal's structure and ground state.", "A real form can lie above another if it is made at high pressure or temperature. DFT can also misrank two forms, as r²SCAN puts rutile above anatase, and hcp Co above bcc."], "caution": "Some of these results are doubtful; see the notes after them.", "structure": {"cell": {"a": 3.958, "c": 12.758}, "sites": [["Ba", "2a", 0, 0, 0], ["Ir", "4d", 0, 0.5, 0.25], ["P", "4e", 0, 0, 0.3504]], "relaxed_in": "r²SCAN", "starting_structure": "a measured one from the Crystallography Open Database"}, "values": {"resistivity_300K_microohm_cm": 37, "resistivity_by_axis_300K_microohm_cm": {"a": 36, "c": 40}, "resistivity_rise_300K_percent_per_K": 0.37, "resistivity_77K_microohm_cm": 6.1, "resistivity_of_8nm_wire_along_best_of_three_axes_300K_microohm_cm": 52, "current_weighted_mean_free_path_300K_nm": 4.4, "drude_lifetime_300K_fs": 7.0, "electronic_thermal_conductivity_by_wiedemann_franz_300K_W_per_m_K": 20, "plasma_energy_eV": 4.3, "plasma_energy_by_axis_eV": {"a": 4.4, "c": 4.2}, "root_mean_square_fermi_speed_1e6_m_per_s": 0.54, "states_of_both_spins_at_fermi_level_per_eV_per_atom": 0.49, "electron_phonon_coupling_lambda": 0.59, "transport_electron_phonon_coupling": 0.62, "phonon_energy_below_which_half_of_the_transport_coupling_lies_meV": 13, "phonon_energy_below_which_half_of_the_resistivity_at_77K_lies_meV": 9.5}, "ground_state": {"method": "r²SCAN", "program": "dft", "energy_above_hull_meV_per_atom": 28, "magnetic_order": "none"}, "notes_on_the_results": {"notes": ["In μΩ cm, the resistivity is 1207 times the transport coupling, λ_tr, over the square of the plasma energy in eV, times 0.94 for how fully 300 K excites the phonons, and times 0.98 for the rest: the current favours the states that scatter least, and the bands change within kT of the Fermi level. The rise with temperature and the value at 77 K are by Ziman's formula, which at 77 K lay 10 to 80% above the full Boltzmann equation in our tests.", "The wire is a square one along a, the best of three directions at right angles, whose walls scatter every electron diffusely. Wires in other directions may differ: in our two tests on cubic metals, they gave up to 7% more in NiAl, and about twice as much in ReO₃.", "The mean free path isn't scaled to the converged plasma energy, and its convergence with the mesh for the Fermi surface wasn't checked. With an eighth of the points on the mesh for the Fermi surface, the resistivity comes out within 1%, and the wire's differs by under 1%. The full mesh's density of states is within 3% of the converged one. The phonons' own mesh wasn't refined. At q = (0.5, 0, 0.5) in the reciprocal axes of the cell that is given, where a distortion would double the primitive cell, the phonons are merely interpolated, so an instability there could be missed.", "The remaining notes are on the crystal's structure and ground state.", "The crystal lies 28 meV per atom above another structure of this formula, one from Alexandria in space group C2/c."]}, "run_times": {"this_property": ["r²SCAN single point, 2 runs (5 atoms): 3 s (100 k-points) and 6 s (972 k-points) on 4 vCPUs (AMD EPYC).", "r²SCAN relaxation (5 atoms, 400 k-points, 3 steps): 6 s on 4 vCPUs (AMD EPYC).", "r²SCAN DFPT electron–phonon coupling with its ground state, Boltzmann resistivity and Eliashberg equations (5 atoms, 432 k-points, 16-point q-mesh, 8,192-point fine k- and q-mesh): 62 min on 16 vCPUs (AMD EPYC).", "Together these used 17 vCPU-hours."]}}